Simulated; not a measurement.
{"formula": "Tl", "space_group": "P6_3/mmc", "property": "sound speeds, the Debye temperature, and rough estimates of the thermal conductivity", "method": {"name": "Christoffel's equation for sound, starting from the crystal as relaxed in BLYP", "program": "dft", "run_in": "BLYP", "by_quantity": ["Debye temperature, longitudinal speed of sound, transverse speed of sound: BLYP, from the elastic constants"], "in_general": "The elastic constants, from strained cells in the ground state's own method, give the speeds and the Debye temperature. Cahill's model gives the conductivity of a glass, and Slack's formula a rough one for the crystal, with no scattering calculated and the anharmonicity guessed from Poisson's ratio. In our test on 51 measured crystals, with r²SCAN's elastic constants, Slack's was typically off by a factor of 2.6, either way. The ground state's own program gives the stresses. Our own scripts fit the elastic constants to them, and apply the published formulas."}, "structure": {"cell": {"a": 3.812, "c": 5.667}, "sites": [["Tl", "2c", "1/3", "2/3", 0.25]], "relaxed_in": "BLYP", "starting_structure": "a measured one from the Crystallography Open Database"}, "values": {"longitudinal_sound_speed_of_a_polycrystal_in_km/s": 1.53, "shear_sound_speed_of_a_polycrystal_in_km/s": 0.59, "Debye_mean_of_the_sound_speeds_in_km/s": 0.64, "highest_sound_speed_in_any_direction_in_km/s": 1.84, "lowest_sound_speed_in_any_direction_in_km/s": 0.39, "acoustic_impedance_of_a_polycrystal_in_MRayl": 14.6, "Debye_temperature_from_the_elastic_constants_in_K": 57, "least_lattice_thermal_conductivity_at_300_K_by_Cahill's_model_in_W/(m_K)": 0.14, "lattice_thermal_conductivity_at_300_K_by_Slack's_formula_in_W/(m_K)": null}, "notes_on_the_results": {"notes": ["Sound, from the elastic constants by the DFT code's BLYP: in a polycrystal 1.53 km/s lengthwise and 0.59 in shear, from a bulk modulus of 17.9 GPa, a shear modulus of 3.3 GPa and a density of 9.52 g/cm³. Its acoustic impedance is 14.6 MRayl.", "The three waves' speeds in km/s are 1.41, 0.75 and 0.39 along a; 1.84, 0.75 and 0.75 along c. Over all directions they range from 0.39 to 1.84.", "Debye temperature: 57 K, from a mean speed of 0.64 km/s, which is over the single crystal's directions and weights the slowest waves most.", "Cahill's model gives 0.14 W/(m K) at 300 K for the conductivity that its lattice would have as a glass, which is roughly the least that it could have.", "In BLYP it is a metal, whose electrons carry and scatter heat, so Slack's estimate is left out."]}, "run_times": {"this_calculation": ["BLYP relaxation in a fixed cell for the elastic constants, 2 runs (2 atoms, 6,615 k-points, 1 step): 4 to 5 s each on 4 vCPUs (AMD EPYC).", "BLYP relaxation in a fixed cell for the elastic constants, 2 runs (2 atoms, 6,615 k-points, 3 steps): 14 to 17 s each on 16 vCPUs (AMD EPYC).", "Together these used 8.9 vCPU-minutes."]}}